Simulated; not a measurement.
{"formula": "Rb6H2I3Br", "space_group": "C2/m", "property": "orbital make-up of the electronic states", "method": {"name": "r²SCAN+rVV10, with Löwdin's projections of the states", "program": "our DFT code", "known_error": "In our tests on 61 crystals, our DFT code and VASP agreed within 0.05 eV on a centre and 1 point on a share nine times in ten, but another choice of orbitals often changes a share by 10 to 60% of itself, and typically moves a centre by 0.1 eV, or by 0.3 for an early metal's d and 0.7 for a metal's p."}, "notes": ["Our DFT code projects the states on free atoms' orbitals, made orthogonal by Löwdin's method, and our own script averages over energy, so counts and shares are approximate.", "A shell's centre is the mean energy of the middle 80% of its filled states, over all its element's atoms, and its marks are the means around their 10% and 90% points. Its count includes its share of the bonds, so a formally empty shell has one too.", "Energies are from the valence-band top, and states are counted down to −12 eV, or −17 for Rb 4p, I 5p and Br 4p. A shell may have gaps between its marks, so its centre is a mean and needn't be a level. Weight in a distant band can pull a mark far out, and the centre too.", "The shares of the highest filled and the lowest empty state are means over any states that are degenerate with them. Those within 0.3 eV can differ, since a flatter band nearby can outweigh that state.", "These states are calculated without spin–orbit coupling, which would split Br 4p, I 5p and Rb 4p.", "The remaining notes are on the crystal's structure and ground state.", "The gap in r²SCAN+rVV10 is typically 20 to 30% too narrow, by our tests."], "caution": "Some of these results are doubtful; see the notes after them.", "values": {"filled_shells": {"Rb 4p": {"electrons_per_atom": 6.0, "centre_eV": -10.38, "lower_mark_eV": -10.5, "upper_mark_eV": -10.2}, "H 1s": {"electrons_per_atom": 1.6, "centre_eV": -0.12, "lower_mark_eV": -0.3, "upper_mark_eV": 0.0}, "I 5p": {"electrons_per_atom": 5.7, "centre_eV": -1.36, "lower_mark_eV": -1.8, "upper_mark_eV": -0.9}, "Br 4p": {"electrons_per_atom": 5.8, "centre_eV": -2.18, "lower_mark_eV": -2.3, "upper_mark_eV": -1.7}}, "shares_within_0.3_eV_of_the_valence_band_top_percent": {"H 1s": 78, "I 5p": 5, "the rest": 16}, "shares_within_0.3_eV_of_the_conduction_band_bottom_percent": {"H 1s": 4, "I 5p": 2, "the rest": 94}, "shares_of_the_highest_filled_state_percent": {"H 1s": 95, "the rest": 5}, "shares_of_the_lowest_empty_state_percent": {"I 5p": 2, "the rest": 97}}, "structure": {"cell": {"a": 8.349, "b": 14.417, "c": 8.442, "beta": 109.37}, "sites": [["Rb", "4i", 0.2163, 0, 0.2072], ["Rb", "8j", 0.2465, 0.3236, 0.2156], ["H", "4g", 0, 0.1675, 0], ["I", "2c", 0, 0, 0.5], ["I", "4h", 0, 0.3415, 0.5], ["Br", "2b", 0, 0.5, 0]], "relaxed_in": "r²SCAN+rVV10", "starting_structure": "a calculated one from the Alexandria database"}, "ground_state": {"method": "r²SCAN+rVV10", "program": "our DFT code", "energy_above_hull_meV_per_atom": 38, "magnetic_order": "none"}, "notes_on_the_results": {"notes": ["The highest energy at which Rb 4p holds most of the states is −10.10 eV, and the next band begins 7.75 eV above that.", "The rest of the states lies in shells that aren't named, such as most elements' outer s, or in no orbital, as between the atoms. At the conduction-band bottom it is so large that the named shells are a poor description. Most metals' empty p shells aren't projected on, so their neighbours' counts and shares take in part of that weight."]}, "run_times": {"this_property": ["Our DFT code, r²SCAN+rVV10 single point with density of states (12 atoms, 4×4×4 k-mesh, 448-point k-mesh for the density of states): 61 s on 16 vCPUs (Intel Xeon)."]}}